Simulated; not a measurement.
{"formula": "Mg2Ga2S5", "space_group": "P-3m1", "property": "lattice thermal conductivity", "of": {"temperature_K": 600}, "method": {"name": "the phonons' Boltzmann equation with three-phonon, four-phonon and isotope scattering, and wave-like tunnelling between branches, on forces from r²SCAN+rVV10", "program": "The DFT code, phono3py 4.13 and FourPhonon 1.3, with our own scripts for the force constants", "known_error": "In our test of r²SCAN+rVV10 near 300 K on 14 crystals of layers or chains, and none of molecules, it was typically a factor of 1.4 from the measured value, and mostly too high."}, "notes": ["The crystal is taken as perfectly ordered, and any mixing of its elements on one kind of site, as in a solid solution, would usually lower the conductivity, and greatly if their masses differ widely.", "The conductivity is a mean over directions, for the perfect lattice as it is at 0 K, whether or not that survives to this temperature.", "The force constants were fitted to the forces in 100 randomly displaced supercells, with Born charges found by perturbation theory with r²SCAN.", "The strongest bonds set the cubic forces' share, which says little of a loosely held atom.", "The carriers' medians are weighted by the heat that each mode carries, and that of the free path needn't be the product of the other two. These medians follow whichever modes still carry the heat, so more scattering can raise them.", "Branches are counted from the lowest at each wavevector.", "The phonons' mesh has 867 wavevectors, and a listed mode's share of the heat is that of all its equivalent wavevectors together. The modes nearest Γ also stand for the longer waves that the mesh misses, so their shares, and those of the lowest frequencies, depend on the mesh.", "Tunnelling between branches is in the conductivity, and is left out of the shares of the heat and of the medians.", "An element's sites are numbered in the order in which the structure lists them.", "Wavevectors q are in the reciprocal axes of the conventional cell.", "The remaining notes are on the crystal's structure and ground state.", "The gap in r²SCAN+rVV10 is typically 20 to 30% too narrow, by our tests."], "caution": "Some of these results are doubtful; see the notes after them.", "structure": {"cell": {"a": 3.691, "c": 15.213}, "sites": [["Mg", "2d", "1/3", "2/3", 0.0993], ["Ga", "2d", "1/3", "2/3", 0.6693], ["S", "1a", 0, 0, 0], ["S", "2d", "1/3", "2/3", 0.3957], ["S", "2d", "1/3", "2/3", 0.8126]], "relaxed_in": "r²SCAN+rVV10", "starting_structure": "a calculated one from the Materials Project"}, "values": {"conductivity_W_per_m_K": 4.6, "conductivity_by_axis_W_per_m_K": {"a": 6.5, "b": 6.5, "c": null}, "isotopically_pure_conductivity_W_per_m_K": 4.6, "conductivity_in_100_nm_grains_W_per_m_K": 3.6, "frequency_below_which_heat_is_carried_in_100_nm_grains_cm-1": {"50%": 92, "90%": 162}, "percent_of_heat_by_the_lowest_three_branches_in_100_nm_grains": 44, "lattice_thermal_diffusivity_mm2_per_s": 2.3, "isochoric_heat_capacity_MJ_per_m3_K": 2.01, "heat_carriers": {"median_free_path_nm": 18, "median_speed_km_per_s": 2.8, "median_lifetime_ps": 6.8, "percent_of_heat_capacity_that_carries_half_the_heat": 2.1}, "frequency_below_which_heat_is_carried_cm-1": {"50%": 79, "90%": 151}, "percent_of_heat_by_frequency_cm-1": {"0 to 25": 7, "25 to 50": 22, "50 to 75": 16, "75 to 100": 22, "100 to 125": 16, "125 to 150": 7, "150 to 175": 3, "175 to 200": 2, "200 to 225": 1, "over 225": 4}, "percent_of_heat_by_branch": {"1": 13, "2": 17, "3": 20, "4": 14, "5": 5, "6": 8, "7 to 27": 23}, "modes_that_carry_the_most_heat": [{"branch": 3, "at": "q = (1/17, 0, 0)", "equivalent_wavevectors": 6, "frequency_cm-1": 38, "speed_km_per_s": 6.0, "lifetime_ps": 23, "percent_of_heat": 4.8}, {"branch": 3, "at": "q = (1/17, 0, 1/3)", "equivalent_wavevectors": 6, "frequency_cm-1": 41, "speed_km_per_s": 5.0, "lifetime_ps": 16, "percent_of_heat": 2.7}, {"branch": 4, "at": "q = (1/17, 1/17, 1/3)", "equivalent_wavevectors": 12, "frequency_cm-1": 63, "speed_km_per_s": 4.0, "lifetime_ps": 16, "percent_of_heat": 2.5}, {"branch": 3, "at": "q = (0, 1/17, 1/3)", "equivalent_wavevectors": 6, "frequency_cm-1": 41, "speed_km_per_s": 5.1, "lifetime_ps": 14, "percent_of_heat": 2.4}, {"branch": 2, "at": "q = (1/17, 0, 0)", "equivalent_wavevectors": 6, "frequency_cm-1": 21, "speed_km_per_s": 3.4, "lifetime_ps": 35, "percent_of_heat": 2.4}, {"branch": 1, "at": "q = (1/17, 0, 0)", "equivalent_wavevectors": 6, "frequency_cm-1": 15, "speed_km_per_s": 2.9, "lifetime_ps": 44, "percent_of_heat": 2.3}, {"branch": 4, "at": "q = (1/17, 1/17, 0)", "equivalent_wavevectors": 6, "frequency_cm-1": 64, "speed_km_per_s": 5.0, "lifetime_ps": 13, "percent_of_heat": 1.6}, {"branch": 2, "at": "q = (1/17, 1/17, 1/3)", "equivalent_wavevectors": 12, "frequency_cm-1": 41, "speed_km_per_s": 3.5, "lifetime_ps": 12, "percent_of_heat": 1.5}], "heat_capacity_weighted_anharmonic_linewidth_percent_of_frequency": 3.2, "cubic_forces_at_classical_thermal_displacements_percent_of_harmonic": 26, "four_phonon_percent_of_heat_carrying_phonons_scattering": 14, "tunnelling_percent_of_conductivity": 6}, "ground_state": {"method": "r²SCAN+rVV10", "program": "dft", "energy_above_hull_meV_per_atom": 8, "magnetic_order": "none"}, "notes_on_the_results": {"notes": ["The lowest value by direction isn't settled, since much of it is tunnelling between modes, which this method overestimates across weakly bound layers or chains. So only the highest counts as a value.", "The conductivity would be 17% higher without four-phonon scattering, and 4% lower in the relaxation-time approximation.", "Our own correction for the longest sound waves, which phono3py's mesh samples poorly, gives 8% of the conductivity.", "The grains' walls are taken to scatter every phonon. The conductivity in grains includes 0.27 W/(m K) of tunnelling, which was calculated again with the walls' scattering added to the modes' widths.", "Tunnelling isn't calculated again for the mean values without four-phonon scattering and with one isotope of each element, but is held at 0.27 W/(m K).", "By the fitted force constants, the lowest optical mode at Γ is 42 cm⁻¹, moving the atoms mostly perpendicular to c, with 68% of its kinetic energy on Ga and 31% on S (28% on S2); and the lowest mode of the waves that double the cell, at A, is 19 cm⁻¹, moving the atoms mostly perpendicular to c, with 48% of its kinetic energy on S (21% on S3 and 16% on S2), 35% on Ga and 17% on Mg. Under 40 cm⁻¹ the fit can be off by tens of cm⁻¹, and can hide a weak instability. A mode can be low because its atoms are heavy, so these shares needn't show which atom is held most loosely.", "A separate calculation of its harmonic spectrum, by frozen waves, found no imaginary mode at its own wavevectors."]}, "run_times": {"this_property": ["Drawing of randomly displaced supercells: 1 s on 4 vCPUs (AMD EPYC).", "r²SCAN+rVV10 single point, 92 runs: from 5 s (27 atoms, 18 k-points) to 19 s (45 atoms, 24 k-points) on 16 vCPUs (AMD EPYC), summing to 14 min.", "r²SCAN+rVV10 single point, 12 runs (27 atoms): from 8 s (9 k-points) to 13 s (10 k-points) on 4 vCPUs (AMD EPYC), summing to 2.1 min.", "r²SCAN DFPT permittivity and Born charges with their ground state (9 atoms, 144 k-points, further k-points of its own for the field's response): 52 s on 4 vCPUs (Intel Xeon 6975P-C).", "phono3py and FourPhonon, phonon Boltzmann transport with three-phonon scattering and randomly sampled four-phonon processes, after a fit of force constants to given forces (9 atoms, 867 three-phonon q-points): 2.3 min on 16 vCPUs (AMD EPYC).", "Together these used 4.4 vCPU-hours."]}}